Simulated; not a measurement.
{"formula": "K3Mn2O8", "space_group": "C2/m", "property": "magnetic ground state among collinear orders", "method": {"name": "r²SCAN+U (U = 1.7 eV on Mn)", "program": "dft", "known_error": "On oxides and halides with a U in our tests, it told rightly whether a magnet has a net moment or is an antiferromagnet in 158 of 184, missed measured ordered moments by 0.3 μB on average, and gave an order to 10 of 11 that really have none. Its competing phases and elements may have used any of our builds. Put on one zero, their energies agreed within 0.13 meV per atom in nine of ten, but about one magnetic run in fifty ended in another state."}, "notes": ["The moments are spins alone, and a site's is that within a sphere whose radius is about 0.4 of its atom's shortest bond.", "The polarisation is averaged over about 0.1 eV."], "caution": "Some of these results are doubtful; see the notes after them.", "values": {"magnetic_order": "ferromagnetic", "kind_of_order_is_decided_in_this_method": false, "net_moment_μB_per_formula_unit": 1.0, "magnetisation_T": 0.058, "site_moments_μB": {"Mn": 0.49}, "spin_polarisation_at_fermi_level_percent": 100, "whole_band_gap_of_the_insulating_spin_eV": 2.55, "list_of_orders": [{"order": "parallel spins", "energy_meV_per_magnetic_atom": 0}, {"order": "spins opposed in none of the Mn–Mn pairs at 3.91 Å, none at 4.54 Å, half at 4.57 Å and none at 7.34 Å", "energy_meV_per_magnetic_atom": 1.1}, {"order": "spins opposed in none of the Mn–Mn pairs at 3.91 Å, none at 4.54 Å, half at 4.57 Å and all at 7.34 Å", "energy_meV_per_magnetic_atom": 1.3}, {"order": "spins opposed in none of the Mn–Mn pairs at 3.91 Å, all at 4.54 Å, half at 4.57 Å and none at 7.34 Å", "energy_meV_per_magnetic_atom": 2.7}, {"order": "spins opposed in all of the Mn–Mn pairs at 3.91 Å, none at 4.54 Å, none at 4.57 Å and none at 7.34 Å", "energy_meV_per_magnetic_atom": 26}]}, "structure": {"cell": {"a": 9.91, "b": 5.726, "c": 7.779, "beta": 114.91}, "sites": [["K", "2a", 0, 0, 0], ["K", "4i", 0.2041, 0, 0.6108], ["Mn", "4i", 0.4084, 0, 0.2231], ["O", "4i", 0.28, 0, 0.3003], ["O", "4i", 0.3316, 0, 0.9948], ["O", "8j", 0.0115, 0.2703, 0.3015]], "relaxed_in": "r²SCAN+U (U = 1.7 eV on Mn)", "starting_structure": "a calculated one from the Materials Project"}, "ground_state": {"method": "r²SCAN+U", "program": "dft", "energy_above_hull_meV_per_atom": 41}, "notes_on_the_results": {"notes": ["By their coarse meshes of k-points, the list's energies can be several meV off.", "The crystal's structure is within 0.1 Å of space group R-3m.", "The crystal's relaxation began in space group P2_1/m with 26 atoms in the primitive cell, and ended within 0.03 Å of the higher symmetry of space group C2/m.", "The magnetic order is undecided, since the lowest states are too close to rank with confidence. One of them has opposed spins and no net moment, and the values are for another.", "This is the lowest state found from 25 collinear starts. The list's distances and energies, per Mn, are from rougher runs with fewer k-points, on the structure relaxed from parallel spins. With the two compared states relaxed and with the full k-points, the best other state of short period (spins opposed in none of the pairs at 3.91 Å, none at 4.54 Å, half at 4.57 Å and all at 7.34 Å) lies 1.2 meV per Mn higher. An order that turns over less often, as with two layers up and two down, or unevenly, as with one spin in four, lies closer to parallel spins, at +1.0 meV per Mn with the full k-points, but isn't counted as the best other state. The list leaves out further states, from +2.7 up.", "The electrons with a U may settle in several states, and this is the lowest that a search found in this cell.", "The ground state's Fermi level lies about 0.3 eV above a gap of about 1.6 eV, with 1 electron between them for every 13 atoms. It is a half-metal, with its gap in the minority spin.", "The crystal comes out as a metal with its U, which suits insulators: a U favours moments, and an order of charges or orbitals that would open a gap can be missed."]}}